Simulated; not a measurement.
{"formula": "Cs2CdGe3Se8", "space_group": "P2_12_12_1", "property": "relaxed structure and ground state", "method": {"name": "r²SCAN", "program": "ABINIT 10.8.3", "in_general": "The crystal is relaxed with density functional theory in ABINIT, a plane-wave PAW code, using r²SCAN, a meta-GGA functional, with spin. DFT starts from a learned potential's guess (PET-MAD or PET-OMat) where that lies near the starting structure, and from the starting structure too where the guess goes far. A few collinear magnetic orders are tried wherever a moment survives, and the relaxation keeps the starting symmetry unless such an order lowers it. All this is at 0 K, for perfectly ordered crystals, without zero-point energy, spin–orbit coupling, a Hubbard U or long-range dispersion forces. ABINIT's PAW files are the JTH set, which was made with PBE."}, "values": {"volume_Å3_per_atom": 33.1, "density_g_per_cm3": 4.4, "formation_energy_eV_per_atom": -0.752, "band_gap_eV": 1.95, "least_direct_gap_eV": 1.95, "magnetic_order": "none"}, "structure": {"cell": {"a": 7.804, "b": 13.164, "c": 18.044}, "sites": [["Cs", "4a", 0.2254, 0.1991, 0.348], ["Cs", "4a", 0.2436, 0.1233, 0.9476], ["Cd", "4a", 0.0178, -0.0024, 0.6525], ["Ge", "4a", 0.021, 0.5307, 0.3454], ["Ge", "4a", 0.2335, 0.5508, 0.6767], ["Ge", "4a", 0.2406, 0.5545, 0.0175], ["Se", "4a", 0.001, 0.9209, 0.2627], ["Se", "4a", 0.0043, 0.4118, 0.4486], ["Se", "4a", 0.0045, 0.1224, 0.7683], ["Se", "4a", 0.012, 0.1161, 0.5321], ["Se", "4a", 0.2114, 0.3757, 0.6384], ["Se", "4a", 0.2226, 0.1326, 0.1514], ["Se", "4a", 0.2319, 0.3788, 0.0543], ["Se", "4a", 0.2393, 0.3665, 0.8428]], "relaxed_in": "r²SCAN", "starting_structure": "a measured one from the Crystallography Open Database", "before_relaxation": {"space_group": "P2_12_12_1", "cell": {"a": 7.705, "b": 12.682, "c": 17.821}, "sites": [["Cs", "4a", 0.2319, 0.1877, 0.3469], ["Cs", "4a", 0.2455, 0.1227, 0.9483], ["Cd", "4a", 0.0206, 0.0009, 0.6529], ["Ge", "4a", 0.0205, 0.527, 0.3455], ["Ge", "4a", 0.2355, 0.5508, 0.6759], ["Ge", "4a", 0.2397, 0.5618, 0.0166], ["Se", "4a", 0.002, 0.9136, 0.2626], ["Se", "4a", 0.0029, 0.4026, 0.4477], ["Se", "4a", 0.0079, 0.1244, 0.7716], ["Se", "4a", 0.0149, 0.1254, 0.5337], ["Se", "4a", 0.2187, 0.3691, 0.6398], ["Se", "4a", 0.2219, 0.1349, 0.1502], ["Se", "4a", 0.2316, 0.3803, 0.0514], ["Se", "4a", 0.2381, 0.3667, 0.8421]]}}, "measured": ["Measured at an unlisted temperature: a = 7.705 Å, b = 12.682 Å and c = 17.821 Å (Morris et al., Chemistry of Materials, 2013; COD 4001810). The relaxed volume is 6.5% larger. In the measured cell, the relaxed fractional coordinates put every atom within 0.16 Å of its measured place. One Cs atom's nearest Cs in the measured crystal lies at 4.33 Å, and in the relaxed one those two lie 4.62 Å apart. Either the calculation or the measurement may be at fault, since published coordinates are often much less sure than the cell."], "notes_on_the_results": {"notes": ["Relaxed Cs₂CdGe₃Se₈: space group P2_12_12_1, 56 atoms in the primitive cell, 33.10 Å³ per atom, 4.40 g/cm³", "Neighbours: Cs1 has 10 Se at 3.65 to 4.51 Å and 5 Ge at 4.47 to 4.77 Å [1 more Se at 4.94 Å]. Cs2 has 9 Se at 3.68 to 3.99 Å. Cd has 4 Se (2 at 2.65, 1 at 2.66 and 1 at 2.68 Å) [CdSe₄ tetrahedron, angles 99 to 116°]. Ge1, Ge2 and Ge3 have 4 Se at 2.31 to 2.44 Å [GeSe₄ tetrahedron, angles 96 to 117°]. Se1 and Se7 have 2 Ge at 2.39 to 2.43 Å (83 to 102° apart) and 3 Cs at 3.81 to 4.34 Å. Se2 has 2 Ge at 2.39 and 2.44 Å (104° apart) and 3 Cs (1 at 3.76, 1 at 3.87 and 1 at 4.51 Å). Se3 and Se6 have 1 Ge at 2.31 to 2.33 Å, 1 Cd at 2.65 to 2.66 Å (Ge–Se–Cd 97 to 105°) and 2 Cs at 3.65 to 3.83 Å. Se4 has 1 Ge at 2.31 Å, 1 Cd at 2.68 Å (Ge–Se–Cd 97°) and 3 Cs (1 at 3.87, 1 at 3.95 and 1 at 3.99 Å). Se5 has 2 Ge at 2.40 and 2.41 Å (83° apart) and 2 Cs at 3.93 and 4.14 Å. Se8 has 1 Ge at 2.31 Å, 1 Cd at 2.65 Å (Ge–Se–Cd 103°) and 1 Cs at 3.72 Å. The shortest Ge–Ge distance is 3.19 Å and Cd–Ge 3.72 Å.", "Formation energy: −0.752 eV per atom, from bcc Cs (space group Im-3m), hcp Cd (space group P6_3/mmc), Ge (space group Fd-3m) and trigonal Se (space group P3_121).", "Magnetism: no moments survive from a start with parallel spins.", "Band gap (r²SCAN): 1.95 eV, direct, at a point near k = (0, 0.17, 0). Here k is in the reciprocal axes of the conventional cell."]}, "run_times": {"this_calculation": ["The learned potential PET-MAD, first guess at the structure, which DFT may not use (56 atoms): 22 s on 4 vCPUs (AMD EPYC).", "ABINIT, r²SCAN single point (56 atoms, 4 k-points, spin-polarised, light settings): 32 min on 32 vCPUs (AMD EPYC).", "ABINIT, r²SCAN single point (56 atoms, 12 k-points): 29 min on 16 vCPUs (AMD EPYC).", "The learned potential PET-OMat, finite-difference Hessian to precondition DFT's relaxation (56 atoms): 22 s on 4 vCPUs (AMD EPYC).", "ABINIT, r²SCAN relaxation (56 atoms, 4 k-points, 3 steps): 1.8 h on 16 vCPUs (AMD EPYC).", "ABINIT, r²SCAN single point with band energies, unfinished (56 atoms, 6 k-points): 2.3 h on 16 vCPUs (Intel Xeon).", "ABINIT, r²SCAN single point with band energies (56 atoms, 12 k-points, bands at 53 k-points): 4.0 h on 16 vCPUs (Intel Xeon).", "Together these used 154 vCPU-hours."]}}